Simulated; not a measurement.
{"formula": "K3TlIn2Cl6", "space_group": "C2/m", "property": "refractive index and optical absorption", "method": {"name": "r²SCAN+rVV10 by independent particles, moved to HSE06's gap, without excitons, local fields, phonons or spin–orbit coupling", "program": "dft", "known_error": "In our tests on 54 crystals with direct gaps over 1.2 eV, it missed the refractive index measured below the gap by 3% on average, while Abbe numbers were about a quarter too high, and absorption near the edge was often only half the measured."}, "notes": ["If p, d or f levels of Tl form a band edge, spin–orbit coupling mixes them, which can shrink the spread between polarisations.", "The onsets share the error of HSE06's gap. In our tests on 150 semiconductors to which it gave 1 to 4 eV, HSE06 missed the measured gap by 0.3 eV on average, and was up to about 1 eV too narrow in ionic ones.", "In our tests on five halides of Tl or Pb, HSE06's gap with the coupling was 0.4 to 1.0 eV narrower than the measured one.", "Coordinates of k are in the reciprocal axes of the conventional cell.", "The remaining notes are on the crystal's structure and ground state.", "Without spin–orbit coupling, the gap in r²SCAN+rVV10 of a halide of Tl or Pb is typically about 10% too narrow."], "caution": "Some of these results are doubtful; see the notes after them.", "structure": {"cell": {"a": 19.502, "b": 4.416, "c": 8.97, "beta": 104.58}, "sites": [["K", "2a", 0, 0, 0], ["K", "4i", 0.3334, 0, 0.6665], ["Tl", "2c", 0, 0, 0.5], ["In", "4i", 0.3331, 0, 0.1663], ["Cl", "4i", 0.1646, 0, 0.0891], ["Cl", "4i", 0.1693, 0, 0.5786], ["Cl", "4i", 0.498, 0, 0.7564]], "relaxed_in": "r²SCAN+rVV10", "starting_structure": "a calculated one from the Alexandria database"}, "values": {"refractive_index_at_long_wavelengths": 1.85, "electronic_permittivity": 3.43, "refractive_index_at_589_nm": 1.91, "birefringence_at_long_wavelengths": 0.008, "birefringence_at_589_nm": 0.006, "abbe_number": 19, "onset_of_direct_absorption_at_1_per_μm_eV": 4.06, "onset_above_band_gap_eV": 0.15, "onset_of_direct_absorption_at_10_per_μm_eV": 4.29, "direct_absorption_at_589_nm_per_μm": 0, "efficiency_of_an_ideal_solar_cell_0.5_μm_thick_by_direct_absorption_percent": 0.0}, "ground_state": {"method": "r²SCAN+rVV10", "program": "dft", "energy_above_hull_meV_per_atom": 64, "magnetic_order": "none"}, "notes_on_the_results": {"notes": ["Every transition is moved up by 0.58 eV, which makes the least direct gap 3.94 eV, as in HSE06. The band gap in HSE06 is 3.91 eV, and without phonons nothing is absorbed between the two.", "The transition across r²SCAN+rVV10's least direct gap, at the zone-boundary point k = (1, 0, −0.5), is allowed: its Kane energy 2|p|²/m is 1.33 eV, as a mean over polarisations. That is summed over the 2 transitions within about 0.03 eV of the lowest.", "Some polarisation reaches 1 per μm at 3.98 eV, and at 4.23 eV all of them do, a spread of 0.24 eV. The first polarisation lies at 34° from c and the last at 52° from a, 86° apart.", "Up to 11 eV, the mean ε₂, smoothed by 0.1 eV, has 5 peaks, of which the lowest in energy and the most prominent are 2.8 at 4.7 eV, 6.1 at 6.6 eV, 4.4 at 8.1 eV and 2.0 at 10.7 eV.", "Spin–orbit coupling, which is left out, narrows the least direct gap by 0.08 eV, and may move the onsets by as much."]}, "run_times": {"this_property": ["HSE06 single point with band energies (12 atoms, 15 k-points, bands at 7 k-points): 17 s on 16 vCPUs (Intel Xeon).", "r²SCAN+rVV10 single point with independent-particle optics (12 atoms, 60 k-points, 30-point k-mesh for the optics, 120 bands, k·p interpolation between the k-points): 1.7 min on 4 vCPUs (Intel Xeon).", "r²SCAN+rVV10 single point with independent-particle optics (12 atoms, 60 k-points, 1 k-point for the optics, 28 empty bands): 48 s on 4 vCPUs (Intel Xeon).", "Together these used 14 vCPU-minutes."]}}